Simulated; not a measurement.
{"property": "energy of a planar fault", "host": "BeSe", "host_structure": "zinc-blende", "fault": "coherent twin boundary on (1 1 1)", "series": ["The coherent twin boundary on (1 1 1) in zinc-blende crystals", "Planar faults in zinc-blende BeSe"], "definition": "The energy is the excess over the perfect crystal, for each unit of the fault's area. The twin is a rotated one, which keeps the crystal's polarity.", "method": "r²SCAN, with plane waves and PAW, in a periodic cell of 48 atoms with no vacuum, and two boundaries in its 72 Å. The stacking defines the structure, so none was searched for. The atoms and the cell relaxed along the normal, keeping the threefold symmetry. The plane waves faded out smoothly about a cutoff of 450 eV, with Gaussian smearing of 0.01 eV, and energies are taken to zero width. It was relaxed on 7×7×1 k-points, and its energy is on 13×13×1. The DFT code's search for lower electronic states ran on each final structure, and included magnetic ones. HSE06, PBEsol and LDA repeated it as single points on r²SCAN's structures, at 300, 300 and 300 eV. The structures were scaled by 0.993 for PBEsol and 0.984 for LDA, which brings the pure host to that functional's own volume. HSE06 took the coarser mesh, and its energies add r²SCAN's change from that to the finer one. TASK gave band edges alone. There is no spin–orbit coupling, and no vibration or temperature. Neighbours are listed out to 2.73 Å, or to 1.22 times the nearest one's distance if that is more.", "known_errors": "Against measured intrinsic, I2 and single Shockley faults in 20 semiconductors, the median error was 10% (6 mJ/m²) in r²SCAN, 11% in HSE06, 18% in PBEsol and 29% in LDA. r²SCAN missed by a factor of 1.7 to 4.6 in ZnO, where it was low, and in GaN, InN, BeO, ZnS and ZnSe, where it was high. Other stackings' energies weren't checked. Cells half as long again moved 14 faults' energies by 1.2 mJ/m² (0.5%) on average, and at most by 9 (2.5%).", "fault_energy_mJ_per_m2": {"r2SCAN": 17.6, "HSE06": 16.6, "PBEsol": 10.7, "LDA": 11.2}, "agreement": "The methods agree on the sign. They span 6.9, or 49% of their mean size.", "band_edges": {"about": "These are one-electron levels of the repeated cell, with no exciton. Each shift is from the perfect crystal's edge, aligned by the atoms' potentials midway between faults, and a narrowing over the gap means that the bands overlap. r²SCAN looked for the edges at the crystal's valleys and along lines of the plane's zone, and the other functionals took its best k-points, which are in the cell's first two reciprocal vectors. A share is a level's within 4 Å of a fault's middle, where 17% of the atoms lie. A level that the fault binds weakly or repels depends on the faults' spacing, and on the field that their steps of potential leave between them. A shift away from the gap comes from the repetition, and a lone fault has none. Against 12 measured falls of an exciton's energy at stacking faults, HSE06's narrowing had a median error of 23% (0.03 eV). It was within 15% for six of seven faults in 4H-SiC and 78% too large for the (4,1) fault, and 31 to 52% too small in GaN, ZnO and GaAs. Other boundaries' levels weren't checked. Cells half as long again moved five narrowings by 0.02 eV (14%) on average, and more than doubled 3C-SiC's, which is polar.", "HSE06": {"perfect_gap_eV": 3.487, "narrowing_eV": -0.044, "last_filled_level": {"shift_eV": 0.009, "share_near_a_fault": 0.25, "k_in_the_plane": [0.0, 0.0]}, "first_empty_level": {"shift_eV": 0.053, "share_near_a_fault": 0.04, "k_in_the_plane": [0.5, 0.0]}}, "r2SCAN": {"perfect_gap_eV": 3.126, "narrowing_eV": -0.043, "last_filled_level": {"shift_eV": 0.008, "share_near_a_fault": 0.24, "k_in_the_plane": [0.0, 0.0]}, "first_empty_level": {"shift_eV": 0.052, "share_near_a_fault": 0.05, "k_in_the_plane": [0.5, 0.0]}}, "TASK": {"perfect_gap_eV": 3.982, "narrowing_eV": -0.045, "last_filled_level": {"shift_eV": 0.008, "share_near_a_fault": 0.24, "k_in_the_plane": [0.0, 0.0]}, "first_empty_level": {"shift_eV": 0.053, "share_near_a_fault": 0.05, "k_in_the_plane": [0.5, 0.0]}}, "agreement_on_the_narrowing": "The methods agree on the sign. They span 0.002, or 5% of their mean size."}, "rise_in_an_electron's_potential_energy_across_the_fault_towards_the_cation_face_eV": {"r2SCAN": -0.005, "HSE06": -0.004, "PBEsol": -0.007, "LDA": -0.011}, "at_the_fault_r2SCAN": {"energy_for_each_cell_of_the_plane_meV": 12.7, "area_of_that_cell_ang2": 11.54, "on_the_coarser_mesh_mJ_per_m2": 17.6, "expansion_along_the_normal_ang": 0.017, "before_relaxing_mJ_per_m2": 18.5, "layers_by_cubic_or_hexagonal_stacking": "cccccchccccccccccchccccc", "nearest_inequivalent_atoms": [{"element": "Se", "height_ang": -4.85, "stacking": "cubic", "neighbours_ang": "4 Be at 2.236", "bader_charge_e": -1.64}, {"element": "Be", "height_ang": -4.11, "stacking": "cubic", "neighbours_ang": "4 Se at 2.236", "bader_charge_e": 1.64}, {"element": "Se", "height_ang": -1.87, "stacking": "cubic", "neighbours_ang": "4 Be at 2.236", "bader_charge_e": -1.64}, {"element": "Be", "height_ang": -1.12, "stacking": "hexagonal", "neighbours_ang": "3 Se at 2.237, 1 Se at 2.247", "bader_charge_e": 1.64}, {"element": "Se", "height_ang": 1.12, "stacking": "hexagonal", "neighbours_ang": "3 Be at 2.237, 1 Be at 2.247", "bader_charge_e": -1.64}, {"element": "Be", "height_ang": 1.87, "stacking": "cubic", "neighbours_ang": "4 Se at 2.236", "bader_charge_e": 1.64}, {"element": "Se", "height_ang": 4.11, "stacking": "cubic", "neighbours_ang": "4 Be at 2.236", "bader_charge_e": -1.64}, {"element": "Be", "height_ang": 4.85, "stacking": "cubic", "neighbours_ang": "4 Se at 2.236", "bader_charge_e": 1.64}]}, "perfect_crystal_r2SCAN": {"space_group": "F-43m (216)", "unstrained_cell_to_which_the_indices_refer": {"a_ang": 5.163, "b_ang": 5.163, "c_ang": 5.163, "alpha": 90.0, "beta": 90.0, "gamma": 90.0}, "bulk_modulus_at_fixed_shape_and_sites_GPa": 80, "unstrained_gap_eV": 3.13, "atoms": [{"element": "Se", "neighbours_ang": "4 Be at 2.236", "bader_charge_e": -1.64}, {"element": "Be", "neighbours_ang": "4 Se at 2.236", "bader_charge_e": 1.64}]}, "structure_r2SCAN": {"space_group": "P6_3mc (186)", "cell_ang": [[3.651, 0.0, 0.0], [1.825, 3.162, 0.0], [0.0, 0.0, 71.573]], "atoms_ang": ["Be 0.000 0.000 -0.016", "Se 0.000 0.000 2.219", "Be 3.651 2.108 2.964", "Se 3.651 2.108 5.200", "Be 1.825 1.054 5.945", "Se 1.825 1.054 8.181", "Be 0.000 0.000 8.926", "Se 0.000 0.000 11.161", "Be 3.651 2.108 11.906", "Se 3.651 2.108 14.142", "Be 1.825 1.054 14.887", "Se 1.825 1.054 17.122", "Be 0.000 0.000 17.873", "Se 0.000 0.000 20.120", "Be 1.825 1.054 20.868", "Se 1.825 1.054 23.102", "Be 3.651 2.108 23.847", "Se 3.651 2.108 26.083", "Be 0.000 0.000 26.828", "Se 0.000 0.000 29.064", "Be 1.825 1.054 29.809", "Se 1.825 1.054 32.044", "Be 3.651 2.108 32.789", "Se 3.651 2.108 35.025", "Be 0.000 0.000 35.770", "Se 0.000 0.000 38.006", "Be 1.825 1.054 38.751", "Se 1.825 1.054 40.986", "Be 3.651 2.108 41.731", "Se 3.651 2.108 43.967", "Be 0.000 0.000 44.712", "Se 0.000 0.000 46.948", "Be 1.825 1.054 47.693", "Se 1.825 1.054 49.928", "Be 3.651 2.108 50.673", "Se 3.651 2.108 52.909", "Be 0.000 0.000 53.659", "Se 0.000 0.000 55.906", "Be 3.651 2.108 56.655", "Se 3.651 2.108 58.889", "Be 1.825 1.054 59.634", "Se 1.825 1.054 61.869", "Be 0.000 0.000 62.614", "Se 0.000 0.000 64.850", "Be 3.651 2.108 65.595", "Se 3.651 2.108 67.831", "Be 1.825 1.054 68.576", "Se 1.825 1.054 70.811"]}, "run_times": ["r²SCAN relaxation of the perfect crystal, in the DFT code (2 atoms): 7 s on 8 vCPUs (AMD EPYC).", "r²SCAN relaxation of a fault, with single points of it and of the perfect crystal, in the DFT code (48 atoms): 320 s on 16 vCPUs (Intel Xeon 6975P-C).", "HSE06 single points on r²SCAN's structures, in the DFT code (48 atoms): 1,561 s on 16 vCPUs (Intel Xeon).", "PBEsol search for the perfect crystal's volume, in the DFT code (2 atoms): 4 s on 8 vCPUs (AMD EPYC).", "PBEsol single points on r²SCAN's structures, in the DFT code (48 atoms): 80 s on 16 vCPUs (Intel Xeon 6975P-C).", "LDA search for the perfect crystal's volume, in the DFT code (2 atoms): 4 s on 8 vCPUs (AMD EPYC).", "LDA single points on r²SCAN's structures, in the DFT code (48 atoms): 59 s on 16 vCPUs (Intel Xeon 6975P-C).", "TASK single points on r²SCAN's structures, in the DFT code (48 atoms): 157 s on 16 vCPUs (AMD EPYC)."]}